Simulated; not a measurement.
{"formula": "CuMgScS3", "space_group": "P2_1/m", "property": "band gap under pressure", "method": {"name": "r²SCAN, from cells of slightly less and more volume with the shape and atoms relaxed, at 0 K", "program": "dft", "known_error": "In our tests of r²SCAN on nine mostly stiff crystals without moments, the gap's dE/d ln V was on average 1.0 eV from the measured one and its dE/dP 7 meV per GPa, though a soft crystal's error per GPa can be many times that."}, "notes": ["The remaining notes are on the crystal's structure and ground state.", "r²SCAN puts Cu's and Ag's filled d levels too high, so such a compound's gap is typically 0.6 to 1.1 eV too narrow, and can close."], "caution": "Some of these results are doubtful; see the notes after them.", "values": {"gap_slope_with_pressure_meV_per_GPa": -11.4, "gap_slope_with_log_volume_eV": 0.82, "least_direct_gap_slope_with_log_volume_eV": 0.77, "hydrostatic_bulk_modulus_GPa": 71.8}, "structure": {"cell": {"a": 7.115, "b": 3.599, "c": 8.578, "beta": 102.02}, "sites": [["Cu", "2e", 0.0931, 0.25, 0.0827], ["Mg", "2e", 0.2163, 0.25, 0.7737], ["Sc", "2e", 0.6811, 0.25, 0.6718], ["S", "2e", 0.0686, 0.25, 0.3416], ["S", "2e", 0.5879, 0.25, 0.3533], ["S", "2e", 0.7326, 0.25, 0.9809]], "relaxed_in": "r²SCAN", "starting_structure": "a calculated one from the Open Quantum Materials Database"}, "ground_state": {"method": "r²SCAN", "program": "dft", "energy_above_hull_meV_per_atom": 109, "band_gap_eV": 0.71, "magnetic_order": "none"}, "notes_on_the_results": {"notes": ["With 2% less and more volume (steps of 0.02 in ln V), and the shape and atoms relaxed, the pressure changes by +1.50 and −1.37 GPa, which is a bulk modulus of 71.8 GPa. Each 1% of volume changes a by 0.41%, b by 0.25% and c by 0.34%, and the angles too.", "The r²SCAN gap changes by −16 meV when squeezed and by +16 meV when stretched, so dE/d ln V is 0.82 eV and dE/dP is −11.4 meV per GPa.", "The least direct gap changes by −15 meV when squeezed and by +15 meV when stretched, so its dE/d ln V is 0.77 eV and its dE/dP is −10.8 meV per GPa.", "A slope of under 1 eV in the volume is within the method's error, so even its sign is unsure."]}, "run_times": {"this_property": ["r²SCAN relaxation in a fixed cell, 9 runs (12 atoms, 168 k-points): from 10 s (2 steps) to 31 s (5 steps) on 16 vCPUs (Intel Xeon), summing to 2.6 min.", "r²SCAN single point with band energies, 3 runs (12 atoms, 100 k-points): from 26 s (bands at 47 k-points) to 26 s (bands at 46 k-points) on 4 vCPUs (Intel Xeon), summing to 78 s.", "Together these used 46 vCPU-minutes."]}}